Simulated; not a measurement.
{"formula": "Nd4InSbS9", "space_group": "P4_32_12", "property": "relaxed structure and ground state", "method": {"name": "PBEsol", "program": "our DFT code", "in_general": "The crystal is relaxed with density functional theory in our DFT code, a plane-wave PAW code, using PBEsol, a GGA functional, with spin. DFT starts from a learned potential's guess (PET-MAD or PET-OMat) where that lies near the starting structure, and from the starting structure too where the guess goes far. A few collinear magnetic orders are tried wherever a moment survives, and the relaxation keeps the starting symmetry unless such an order lowers it. All this is at 0 K, for perfectly ordered crystals, without zero-point energy, spin–orbit coupling, a Hubbard U or long-range dispersion forces.", "caveats": ["Holding 4f in the core can leave false steps in formation energy against La and Lu, which keep it in the valence. We haven't measured them in PBEsol. A frozen 4f shell overstates the lanthanides' contraction. In our r²SCAN tests against measured cells, insulators' volumes were typically 2% too large with Pr or Nd and 1 to 2% too small with Dy to Tm, against 0.5% too large with Y, La or Lu.", "Our PAW files hold the 4f electrons of Nd in the core, as those of a trivalent ion, so its 4f moments and levels are left out unless a method treats that shell by name."]}, "notes": ["Nd is calculated as trivalent, with its 4f electrons held in the core, so their moment and levels are left out. Its PAW file is pslibrary's, regenerated by Quantum ESPRESSO 7.5's atomic code with an added f projector that was set by agreement with VASP.", "Holding 4f in the core can leave false steps in formation energy against La and Lu, which keep it in the valence. We haven't measured them in PBEsol. A frozen 4f shell overstates the lanthanides' contraction. In our r²SCAN tests against measured cells, insulators' volumes were typically 2% too large with Pr or Nd and 1 to 2% too small with Dy to Tm, against 0.5% too large with Y, La or Lu."], "structure": {"cell": {"a": 10.036, "c": 27.713}, "sites": [["Nd", "8b", 0.0007, 0.2327, 0.3003], ["Nd", "8b", 0.0105, 0.3498, 0.4469], ["Nd", "8b", 0.0575, 0.7267, 0.5925], ["Nd", "8b", 0.0597, 0.2754, 0.588], ["In", "8b", 0.0132, 0.7964, 0.4536], ["Sb", "8b", 0.0107, 0.1431, 0.8061], ["S", "4a", 0.1973, 0.1973, 0], ["S", "4a", 0.8191, 0.8191, 0], ["S", "8b", 0.0016, 0.4954, 0.7812], ["S", "8b", 0.0044, 0.6019, 0.4004], ["S", "8b", 0.0042, 0.9896, 0.3975], ["S", "8b", 0.0108, 0.1771, 0.7117], ["S", "8b", 0.0216, 0.8088, 0.6996], ["S", "8b", 0.1769, 0.7011, 0.8735], ["S", "8b", 0.1911, 0.2985, 0.3719], ["S", "8b", 0.2005, 0.7913, 0.9936]], "relaxed_in": "PBEsol", "starting_structure": "a measured one from the Crystallography Open Database", "before_relaxation": {"space_group": "P4_32_12", "cell": {"a": 10.072, "c": 27.829}, "sites": [["Nd", "8b", 0.0016, 0.233, 0.3007], ["Nd", "8b", 0.0103, 0.3494, 0.4472], ["Nd", "8b", 0.0562, 0.7277, 0.5924], ["Nd", "8b", 0.0597, 0.2756, 0.5883], ["In", "8b", 0.013, 0.7957, 0.4531], ["Sb", "8b", 0.0092, 0.1414, 0.8054], ["S", "4a", 0.193, 0.193, 0], ["S", "4a", 0.8165, 0.8165, 0], ["S", "8b", 0.001, 0.4967, 0.7814], ["S", "8b", 0.0036, 0.6021, 0.401], ["S", "8b", 0.0047, 0.9904, 0.3989], ["S", "8b", 0.0099, 0.1771, 0.7112], ["S", "8b", 0.02, 0.812, 0.7003], ["S", "8b", 0.1766, 0.7015, 0.8736], ["S", "8b", 0.1899, 0.2981, 0.372], ["S", "8b", 0.1975, 0.7934, 0.9943]]}}, "values": {"volume_Å3_per_atom": 23.26, "density_g_per_cm3": 5.24, "formation_energy_eV_per_atom": -1.564, "band_gap_eV": 2.05, "least_direct_gap_eV": 2.05, "magnetic_order_without_4f_moments": "none"}, "measured": ["The calculation began from the structure of COD 4117408 (Zhao et al., Journal of the American Chemical Society, 2012, doi:10.1021/ja2109008)."], "notes_on_the_results": {"notes": ["Relaxed Nd₄InSbS₉: space group P4_32_12, 120 atoms in the primitive cell, 23.26 Å³ per atom, 5.24 g/cm³", "Neighbours: Nd1 has 8 S (6 at 2.78 to 2.87 and 2 at 3.38 to 3.42 Å) [1 more S at 3.63 Å]. Nd2 and Nd4 have 8 S (6 at 2.77 to 2.88 and 2 at 3.55 to 3.76 Å) [more S from 3.87 Å]. Nd3 has 8 S (7 at 2.77 to 3.10 and 1 at 3.70 Å). In has 4 S (2 at 2.45, 1 at 2.47 and 1 at 2.49 Å) [InS₄ tetrahedron, angles 104 to 114°]. Sb has 4 S at 2.46 to 2.86 Å [SbS₄, all to one side, with angles of 77 to 159°]. S1 has 2 In at 2.47 Å (108° apart) and 4 Nd (2 at 3.42 and 2 at 3.70 Å). S2 has 4 Nd (2 at 2.82 and 2 at 2.88 Å). S3 and S9 have 4 Nd at 2.77 to 2.88 Å. S4 has 1 In at 2.45 Å and 3 Nd (2 at 2.84 and 1 at 2.86 Å). S5 has 1 In at 2.49 Å, 2 Nd at 2.84 and 2.88 Å and 1 Sb at 2.86 Å. S6 has 2 Sb at 2.49 and 2.64 Å and 3 Nd (1 at 2.87, 1 at 3.55 and 1 at 3.60 Å). S7 has 1 Sb at 2.46 Å and 3 Nd (1 at 2.83, 1 at 2.86 and 1 at 3.10 Å). S8 has 4 Nd (1 at 2.77, 2 at 2.78 and 1 at 2.82 Å). S10 has 1 In at 2.45 Å and 4 Nd (2 at 2.86 to 2.92 and 2 at 3.38 to 3.76 Å). The shortest Nd–Sb distance is 3.78 Å, Sb–Sb 3.80 Å and Nd–In 3.90 Å.", "Formation energy: −1.564 eV per atom, from double hcp Nd (space group P6_3/mmc), tetragonal In (space group I4/mmm), rhombohedral Sb (space group R-3m) and orthorhombic S₈ (space group Fddd).", "Magnetism: no moments survive from a start with parallel spins. Nd's 4f moment is left out, since its 4f electrons are held in the core.", "Band gap (PBEsol): 2.05 eV, direct, at Γ. The conduction bands are as low at M, to within 0.01 eV."]}, "run_times": {"this_calculation": ["The learned potential PET-OMat, first guess at the structure, which DFT may not use (120 atoms): 18 s on 4 vCPUs (Intel Xeon).", "Our DFT code, PBEsol single point, 2 runs (120 atoms): 2.9 min (16 k-points) and 4.8 min (9 k-points, spin-polarised) on 16 vCPUs (AMD EPYC).", "Our DFT code, PBEsol relaxation (120 atoms, 9 k-points, 9 steps): 15 min on 16 vCPUs (AMD EPYC).", "Our DFT code, PBEsol single point with band energies, 2 runs (120 atoms, 9 k-points): 17 min (bands at 19 k-points) and 20 min (bands at 20 k-points) on 16 vCPUs (AMD EPYC).", "Together these used 16 vCPU-hours."]}}